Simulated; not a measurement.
{"formula": "Pt6Bi2P", "space_group": "C2/m", "property": "plasma frequency and Fermi velocity", "method": {"name": "r²SCAN", "program": "The DFT code and BoltzTraP2 26.3.1", "known_error": "In our tests on 28 metals, its plasma frequencies missed the measured ones by 13% in the median and were mostly too high, most of all in the magnets Fe and FeSn, at 1.7 and 2.6 times the measured."}, "notes": ["BoltzTraP2 interpolated the bands from 8012 irreducible k-points. The sums over the Fermi surface are at 300 K, without spin–orbit coupling. The plasma frequency is Drude's, unscreened. All electrons are taken to have one mean free path λ, which isn't calculated. Correlations that make electrons heavier are left out."], "values": {"plasma_frequency_eV": 3.95, "rms_fermi_velocity_1e5_m_per_s": 3.96, "resistivity_times_mean_free_path_1e-16_ohm_m2": 13.5, "lowest_plasma_frequency_eV": 3.3, "highest_plasma_frequency_eV": 4.46, "resistivity_times_mean_free_path_along_best_axis_1e-16_ohm_m2": 10.1, "resistivity_times_mean_free_path_along_worst_axis_1e-16_ohm_m2": 22.1}, "structure": {"cell": {"a": 9.992, "b": 5.681, "c": 5.958, "beta": 106.8}, "sites": [["Pt", "4i", 0.1194, 0, 0.7078], ["Pt", "8j", 0.1346, 0.2531, 0.2988], ["Bi", "4i", 0.3614, 0, 0.1584], ["P", "2a", 0, 0, 0]], "relaxed_in": "r²SCAN", "starting_structure": "a calculated one from the Alexandria database"}, "ground_state": {"method": "r²SCAN", "program": "dft", "energy_above_hull_meV_per_atom": 110, "magnetic_order": "none"}, "notes_on_the_results": {"notes": ["The plasma frequency is 4.46 eV at 2° from the normal to the bc plane, 4.00 along b and 3.30 at 2° from c, with a root mean square of 3.95. On their own k-mesh, these sums have 0.68 states per eV and atom at the Fermi level.", "The resistivity times λ is 10.1 × 10⁻¹⁶ Ω m² at 6° from the normal to the bc plane, 12.9 along b and 22.1 at 6° from c, with a harmonic mean of 13.5."]}, "run_times": {"this_property": ["r²SCAN single point with band energies, 17 runs (9 atoms, 288 k-points): from 11 s (bands at 129 k-points) to 61 s (bands at 1,145 k-points) on 16 vCPUs, summing to 6.9 min.", "BoltzTraP2, band interpolation and Boltzmann transport, 4 runs (9 atoms, 6 bands): from 4 s (129 irreducible k-points) to 46 s (2,628 irreducible k-points) on 4 vCPUs (AMD EPYC), summing to 61 s.", "BoltzTraP2, band interpolation and Boltzmann transport (9 atoms, 6 bands, 8,012 irreducible k-points): 2.4 min on 32 vCPUs (Intel Xeon).", "Together these used 3.2 vCPU-hours."]}}